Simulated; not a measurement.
{"formula": "Ru2CrSn", "space_group": "Fm-3m", "property": "band gap", "method": {"name": "HSE06, without phonons or spin–orbit coupling", "program": "dft", "known_error": "In our tests on 44 magnetic insulators of 3d metals, HSE06 missed the measured gap, mostly an edge of absorption, by 0.7 eV on average, and was usually too wide."}, "notes": ["Whether the gap is direct is judged in the zone of the magnetic cell, which is 4 times as large as the crystal's primitive cell and folds its bands.", "HSE06 can open a false gap in a magnetic chalcogenide, pnictide or intermetallic compound of V, Cr, Fe, Co or Ni that is really a metal, or make a real gap far too wide: in one of our tests three times the measured one.", "HSE06 with spin–orbit coupling isn't set up here for magnets.", "Spin–orbit coupling, which is left out, may change this gap.", "The remaining notes are on the crystal's structure and ground state.", "r²SCAN can give a metal moments that are too large, or that the real one lacks, and can choose the wrong order."], "values": {"band_gap_eV": 0.2, "gap_type": "direct", "least_direct_gap_eV": 0.2, "band_gap_with_spin_orbit_eV": null}, "structure": {"cell": {"a": 6.189}, "sites": [["Ru", "8c", 0.25, 0.25, 0.25], ["Cr", "4a", 0, 0, 0], ["Sn", "4b", 0.5, 0.5, 0.5]], "relaxed_in": "r²SCAN", "starting_structure": "a calculated one from the Materials Cloud three-dimensional crystals database, as copied in the data set Massive Atomic Diversity"}, "ground_state": {"method": "r²SCAN", "program": "dft", "energy_above_hull_meV_per_atom": 0, "band_gap_eV": 0.0, "band_gap_with_spin_orbit_eV": 0.0, "magnetic_order": "antiferromagnetic"}, "notes_on_the_results": {"notes": ["The remaining notes are on the crystal's structure and ground state.", "Spin–orbit coupling takes the ground state's density of states at the Fermi level from 0.04 to 0.43 per eV per atom."]}, "run_times": {"this_property": ["HSE06 single point with band energies, 3 runs (16 atoms, 75 k-points, spin-polarised): from 2.8 min (bands at 2 k-points) to 3.4 min (bands at 3 k-points) on 16 vCPUs (AMD EPYC), summing to 9.5 min.", "HSE06 single point (16 atoms, 75 k-points, spin-polarised): 1.8 min on 16 vCPUs (AMD EPYC).", "Together these used 3.0 vCPU-hours."]}}